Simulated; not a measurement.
{"formula": "MnCu3Zn12", "space_group": "P4/mmm", "property": "magnetocrystalline anisotropy and orbital moments", "method": {"name": "r²SCAN with spin–orbit coupling, in the projected form, by second variation, summed by tetrahedra", "program": "dft", "known_error": "On 20 ferromagnetic metals in our tests, given their measured structures and orders, it had the measured easy direction for 16 and the anisotropy constant within a factor of two for 10, but another order can reverse its sign. r²SCAN has no unique form for spins that can tilt. On 60 random magnets with small cells, in the DFT code but with smearing, older PAW data and coarser k-meshes, the spin–orbit part in its multicollinear form, which we trust less, differed from the projected form's by a median of 21%, and had the other sign for 6. In the projected form, second variation came within 10% of self-consistent runs for 56 of the 58 of those that had both."}, "notes": ["These values belong to the calculated collinear order, which may well not be the real one, and another order would have others.", "The anisotropy is for 0 K, and includes the dipolar energy. We haven't tested the orbital moments against measurements.", "An element's sites are numbered as they come in the structure.", "The remaining notes are on the crystal's structure and ground state.", "r²SCAN can give a metal moments that are too large, or that the real one lacks, and can choose the wrong order."], "caution": "The crystal's structure or ground state is in some doubt; see the notes after the results.", "values": {"anisotropy_constant_MJ_per_m3": 0.036, "anisotropy_energy_meV_per_magnetic_atom": 0.048, "easy_axis": "c", "direction_is_clear_of_the_k_point_error": true, "spin_magnetisation_T": 0.17, "orbital_moments_μB": {"spins along c": {"Mn": 0.013, "Zn1": -0.002}, "spins along a": {"Mn": 0.01, "Zn1": -0.001}}}, "structure": {"cell": {"a": 3.789, "c": 14.831}, "sites": [["Mn", "1a", 0, 0, 0], ["Cu", "1b", 0, 0, 0.5], ["Cu", "2g", 0, 0, 0.2518], ["Zn", "1c", 0.5, 0.5, 0], ["Zn", "1d", 0.5, 0.5, 0.5], ["Zn", "2h", 0.5, 0.5, 0.2533], ["Zn", "4i", 0, 0.5, 0.1292], ["Zn", "4i", 0, 0.5, 0.3761]], "relaxed_in": "r²SCAN", "starting_structure": "a calculated one from the Alexandria database"}, "ground_state": {"method": "r²SCAN", "program": "dft", "energy_above_hull_meV_per_atom": 32, "magnetic_order": "ferromagnetic", "kind_of_order_is_decided_in_this_method": false}, "notes_on_the_results": {"notes": ["Spin–orbit coupling is added to the collinear state by second variation. In r²SCAN the spin moments within atomic spheres are Mn 3.50, Zn1 −0.08, Zn4 −0.04 μB.", "The easy axis is c. Spins at right angles to it, along a, cost 0.048 meV per magnetic atom more, so K = 0.0363 MJ/m³, to within about 0.0016 from the k-points and how they are summed.", "In meV per magnetic atom, the energy along a less that along c is made of +0.101 from spin–orbit coupling in second variation with smearing, −0.001 from removing the smearing and −0.052 from the dipolar fields between the atoms (without a sample's shape). Half the change in each element's spin–orbit energy is Mn +0.083, Cu +0.012, Zn +0.006. That splits what two elements cause together equally between them, and would add up to the first part if second order were exact.", "Orbital moments are means over a site's atoms, projected on orthogonalised (Löwdin) atomic orbitals, in second variation, and positive where parallel to the atom's spin.", "The anisotropy field 2|K|/M would be 0.53 T and the hardness 1.24, but no field, magnetic hardness or energy product is given as a value where μ₀M is under 0.2 T.", "The dipolar part is summed over the spin density of the run without spin–orbit coupling. It leaves out each atom's field on itself, taking an atom to be all the points that lie nearest to it. With touching spheres as the atoms, it would be −0.050 meV per magnetic atom, in place of −0.052.", "In its projected form, r²SCAN sees the spin density only along the direction that is being tested, so a tilt of the spins away from that direction has no exchange field.", "The finest k-mesh has 1,600 points. The directions' energies are summed on it by tetrahedra, which have no smearing but converge more slowly with the k-mesh. The density, the spin and orbital moments and the elements' shares have a Gaussian smearing of 0.1 eV. The PAW data and the cutoff, of 528 eV, are the defaults of the DFT code.", "The remaining notes are on the crystal's structure and ground state.", "The magnetic order is undecided, since the lowest states are too close to rank with confidence."]}, "run_times": {"this_property": ["r²SCAN single point (16 atoms, 200 k-points, spin-polarised): 46 s on 4 vCPUs (Intel Xeon).", "NumPy and SciPy, dipolar sum over the spin density: 16 s on 4 vCPUs (Intel Xeon).", "r²SCAN single point with force-theorem magnetic anisotropy, continued from the converged state (16 atoms, 200 k-points, 1,600-point k-mesh for the non-self-consistent bands, spin-polarised): 5.7 min on 4 vCPUs (Intel Xeon).", "Together these used 27 vCPU-minutes."]}}